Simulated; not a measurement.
{"formula": "LaSc2Ag2In2", "space_group": "R-3m", "property": "orbital make-up of the electronic states", "method": {"name": "r²SCAN, with Löwdin's projections of the states", "program": "our DFT code", "known_error": "In our tests on 61 crystals, our DFT code and VASP agreed within 0.05 eV on a centre and 1 point on a share nine times in ten, but another choice of orbitals often changes a share by 10 to 60% of itself, and typically moves a centre by 0.1 eV, or by 0.3 for an early metal's d and 0.7 for a metal's p."}, "notes": ["Our DFT code projects the states on free atoms' orbitals, made orthogonal by Löwdin's method, and our own script averages over energy, so counts and shares are approximate.", "A shell's centre is the mean energy of the middle 80% of its filled states, over all its element's atoms, and its marks are the means around their 10% and 90% points. Its count includes its share of the bonds, so a formally empty shell has one too.", "Energies are from the Fermi level, and states are counted down to −12 eV, or −17 for La 5d, Sc 3d, In 5s and In 5p. A shell may have gaps between its marks, so its centre is a mean and needn't be a level. Weight in a distant band can pull a mark far out, and the centre too.", "Densities of states are of both spins, and are converged to about 5%, except beside narrow peaks and in dips. Those at the Fermi level are averaged over about 0.1 eV, so beside a steep edge they take in its tail.", "The rest of the states lies in shells that aren't named, such as most elements' outer s, or in no orbital, as between the atoms. Most metals' empty p shells aren't projected on, so their neighbours' counts and shares take in part of that weight.", "The d shells of La and Sc are wide enough to take in part of the neighbours' states, so their weight in the filled states and at the Fermi level can be too high.", "The f shell of La is empty in the free atom, so its count is mixed in from other states, and its weight in the filled states and at the Fermi level depends much on the projection.", "These states are calculated without spin–orbit coupling, which would split In 5p."], "structure": {"cell": {"a": 4.737, "c": 26.227}, "sites": [["La", "3a", 0, 0, 0], ["Sc", "6c", 0, 0, 0.137], ["Ag", "6c", 0, 0, 0.4419], ["In", "6c", 0, 0, 0.2548]], "relaxed_in": "r²SCAN", "starting_structure": "a calculated one from the Alexandria database"}, "values": {"filled_shells": {"La 5d": {"electrons_per_atom": 1.9, "centre_eV": -1.53, "lower_mark_eV": -5.3, "upper_mark_eV": -0.3}, "La 4f": {"electrons_per_atom": 0.1, "centre_eV": -0.71, "lower_mark_eV": -3.2, "upper_mark_eV": -0.1}, "Sc 3d": {"electrons_per_atom": 1.8, "centre_eV": -1.47, "lower_mark_eV": -5.1, "upper_mark_eV": -0.2}, "Ag 4d": {"electrons_per_atom": 9.7, "centre_eV": -5.09, "lower_mark_eV": -5.6, "upper_mark_eV": -4.4}, "In 5s": {"electrons_per_atom": 1.3, "centre_eV": -5.57, "lower_mark_eV": -6.9, "upper_mark_eV": -2.5}, "In 5p": {"electrons_per_atom": 2.8, "centre_eV": -1.52, "lower_mark_eV": -4.5, "upper_mark_eV": -0.3}}, "states_at_the_fermi_level_per_eV_per_atom": 0.63, "mean_states_per_eV_per_atom_in_ranges_from_the_fermi_level": {"−1.5 to 0 eV": 0.77, "−0.3 to 0 eV": 0.7, "0 to 0.3 eV": 0.5, "0 to 1.5 eV": 0.78}, "shares_at_the_fermi_level_percent": {"Sc 3d": 36, "In 5p": 29, "La 5d": 19, "Ag 4d": 3, "La 4f": 3, "In 5s": 2, "the rest": 7}, "states_at_the_fermi_level_per_eV_per_atom_of_its_element": {"La 5d": 0.86, "La 4f": 0.15, "Sc 3d": 0.79, "Ag 4d": 0.075, "In 5s": 0.045, "In 5p": 0.65}}, "ground_state": {"method": "r²SCAN", "program": "our DFT code", "energy_above_hull_meV_per_atom": 79, "magnetic_order": "none"}, "notes_on_the_results": {"notes": ["Within 1.5 eV of the Fermi level the density of states, per eV and atom and averaged over about 0.1 eV, is highest (1.74) at +0.95 eV. It stays above half of that from +0.73 to +1.18 eV. Within 1.5 eV of the Fermi level it is lowest (0.13) at +0.35 eV."]}, "run_times": {"this_property": ["Our DFT code, r²SCAN single point with density of states (7 atoms, 9×9×9 k-mesh, 16×16×16 k-mesh for the density of states): 39 s on 16 vCPUs (Intel Xeon)."]}}